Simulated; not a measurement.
{"title": "A matched pair for the selective deposition of W: WF₆, with no inhibitor, on Co(0001) and on SiO₂", "precursor": "WF₆ [tungsten hexafluoride]", "co-reactant": "H₂ [hydrogen]", "series": ["Selective deposition: WF₆ [tungsten hexafluoride], with no inhibitor, on two surfaces. The first is each member in turn, and the second is amorphous SiO₂ with 4.1 OH per nm²", "Selective deposition: each precursor, with no inhibitor, on two surfaces. The first is bare Co(0001), and the second is amorphous SiO₂ with 4.1 OH per nm²"], "method": "Plane-wave PAW DFT, on periodic slabs. Learned potentials quenched any glass and proposed the poses and paths, and r²SCAN+rVV10 refined the lowest, so it gives the structures, bond lengths and charges. The other functionals' energies are single points on those structures, with hybrids only where the slab has a gap. A lower pose or path may exist, and only a few sorts of first reaction were searched.", "known_errors": "Such calculations failed our test of whether they predict a measured selectivity. A kinetic rule, which we fixed beforehand, turned their energies into a call of growth on one surface, on the other, or with no selectivity. It was right for 22 of 50 published cases (44%), where always saying “no selectivity” is right for 25. Of the 25 selective cases it got 6 and had 3 backwards, and it called 9 of the other 25 selective. Where all the functionals agreed it was right for 19 of 38. On 24 further cases it got 11, as does that same guess. This tests the slabs, the energies and that rule together, and says nothing of any one energy's accuracy. The simpler comparisons of rates that are given here weren't tested themselves, and neither they nor the methods' agreement should be read as a forecast of whether or where a film grows. Each surface is one small, ideal patch, which is taken to stay as it is. A rate is that of the most reactive site that was found, however scarce, so a face with few such sites can seem as reactive as one with many. Steps, grain boundaries, dirt, later reactions, the precursor's decomposition in the gas and the growth of nuclei are left out, so a ratio of first steps' rates isn't a film's selectivity. This method's transition states missed our check against measurements: r²SCAN+rVV10 put 18 of 19, mostly of small molecules on silicon and metals, lower against the gas than experiments do, and was off by 0.38 eV on average (76% of their mean size, or 3.7 decades in a rate at 250 °C), and rev-vdW-DF2 by 0.30 eV (59%). A second check judged r²SCAN+rVV10's mean errors by pass marks that we fixed beforehand. Its measurements are mostly of small molecules, and its desorptions mostly of weakly bound ones, near 200 K. The 55 free-energy barriers to desorption from metals were 22% off, mostly too high, which passes, but is no better than guessing one value for all (rev-vdW-DF2 was 30% off, mostly too low, and misses). Without Au and Ag r²SCAN+rVV10's error is 32%, which would miss. The 31 on bare oxides and graphite were 18% off, which passes (rev-vdW-DF2 was 29% off, and misses). The 20 prefactors of desorption were 1.5 decades off, mostly too high, which only just passes, but is no better than guessing one value for all. The 16 free-energy barriers to a first reaction on metals were 26% off, mostly too low, which misses (rev-vdW-DF2 was 26% off, mostly too low, and misses). The 14 free-energy barriers to a layer's decomposition on metals were 51% off, mostly too high, which misses, and is no better than guessing one value for all (rev-vdW-DF2 was 50% off, and misses). The worst was four times too high, in a perfect layer that left its fragments no free site, and 3 more layers gave no value. The 10 chances that a precursor reacts at a collision were 4.2 decades off, too high in 8, which misses, and is no better than guessing one value for all (rev-vdW-DF2 was 4.0 decades off, too high in 8, and misses). About half of those references are our estimates from the dose that saturates a face, whereas the calculation is for its best site. The 12 chances that H₂ or CH₄ reacts at a collision with a metal were 1.6 decades off, too high in 12, which passes (rev-vdW-DF2 was 1.0 decades off, too high in 10, and passes). The 43 full layers' densities were 27% off, which misses. On metals the outcome was right for 42 of 43 molecules that react on heating, and 18 of 27 that leave whole, which misses. Another 5 of its slowest cases hadn't ended. No rate was checked for a precursor of Mo, Ru or Hf, on a native oxide, or for any precursor on a layer. The SiO₂ slab isn't in its lowest form. The values here count from the slab as it was prepared, unless they say otherwise.", "definitions": "Energies are electronic ones, in eV, with no zero-point term. A binding energy, a top and a reaction energy count from the surface and the molecule apart, and are negative where they lie lower. A reaction's top is its highest saddle, or what stands in for one, and its products may lie higher still. Its barrier is that top above the whole molecule's bound state, as it's given. No barrier was searched between that state and the gas or a path's start, so the desorption barrier is taken as the binding's size. A reaction's values are those of the site where its path was followed, and its product may lie lower at another. A table of the fastest reaction's rates takes each method's own fastest at each temperature. A star marks what is bound to the surface, and ·H a molecule or ligand that has taken up a hydrogen.", "rates": {"about": "Rates are by transition-state theory, from each named method's energies on r²SCAN+rVV10's structures, with a value for each temperature. The spread is the range of the methods' logarithms. rev-vdW-DF2 and optB88-vdW are close kin, so their agreement shows little. Gases are ideal, with their translation, rigid rotation, symmetry number and spin. Calculated vibrations are r²SCAN+rVV10's harmonic ones, of the whole molecule and of the surface's light atoms that it engages. A small imaginary one counts as real, and any under 50 cm⁻¹ is raised to that. Estimated vibrations come from a rule of ours, which turns a gas's rigid motions into soft vibrations and is fitted to calculated ones, so their prefactors are only typical ones. On 919 calculated states, most of them outside that fit, it misses the free energy's thermal part by 12% on average (about 13-fold in a rate at 280 °C), and by far more with bulky ligands, so it's shifted to match a like calculated state where there is one. Every site is taken to cover 0.2 nm², to match the calculated one, to ignore its neighbours and to trap each molecule that strikes it while it's empty. Desorption follows from that by detailed balance. “At once” marks a constant over kT/h, about 10¹³ s⁻¹, where this theory fails and no spread is given. A reaction's rate is how fast an unreacted site is converted for good, if that were its only reaction. A product can fall back until its by-product leaves, or until a further step uses it up, which is assumed to take a second. Only the time that a site spends unreacted is counted, so a rate can exceed that step's. An H atom that splits off an arriving molecule on a metal is assumed not to return. The rate includes the wait for a molecule, so it can't exceed the collisions, and methods that all reach that limit may still differ on the barrier. Tunnelling, other conformers and a weakly bound molecule's free gliding are left out, so the spread isn't the whole error. These are single steps on an ideal face, and not rates of growth.", "celsius": [250, 400, 550], "pressures_Pa": {"precursor": 10, "co-reactant": 100}}, "surfaces": {"Co(0001)": {"is": "bare Co(0001)", "work_function_eV": {"r²SCAN+rVV10": 5.11}}, "SiO₂": {"is": "amorphous SiO₂ with 4.1 OH per nm²", "note": "This is one patch of 1.5 nm² of one glass, whose sites differ from each other and from other patches'. It has strained small rings, and hollows about 5 Å deep.", "slab's_band_edges_from_the_vacuum_eV": {"r²SCAN+rVV10": {"highest_filled": -8.15, "lowest_empty": -1.93}, "HSE06-D3(BJ)": {"highest_filled": -9.09, "lowest_empty": -1.75}}}}, "precursor_on_the_clean_surfaces": {"Co(0001)": {"cell": "0.84 nm², 64 atoms before the gas, 3×3 k-points and 570 eV", "whole_molecule": {"held_by": "3 bonds between its W and the face's Co and 6 bonds between its F and the face's Co", "shortest_distances_Å": {"its W to the face's Co": 2.33, "its F to the face's Co": 2.09}, "its_most_stretched_bond": "W–F, by 20%", "bader_charge_of_the_bound_molecule_e": -1.3, "binding_energy_eV": {"r²SCAN+rVV10": -0.83, "rev-vdW-DF2": -0.18, "optB88-vdW": -0.32, "spread": "0.65 eV (78%)"}, "vibrations": "calculated", "desorption": {"log10_prefactor_per_second_at_400_C": 16.6, "log10_rate_constant_per_second": {"r²SCAN+rVV10": [9.7, 11.3, 12.2], "rev-vdW-DF2": ["at once", "at once", "at once"], "optB88-vdW": ["at once", "at once", "at once"]}}}, "fastest_reaction_by_r²SCAN+rVV10_at_400_C": {"equation": "WF₆ → WF₅* + F*", "doubts": ["Some of these results are doubtful; see the notes after them."], "sort": "scission of its W–F bond", "lengths_at_its_top_Å": {"W–F, parting": 2.77}, "bader_charge_of_the_gas's_atoms_at_its_end_e": -1.59, "barrier_eV": {"r²SCAN+rVV10": 0.09, "rev-vdW-DF2": 0.03, "optB88-vdW": 0.03, "spread": "0.06 eV"}, "top_eV": {"r²SCAN+rVV10": -0.73, "rev-vdW-DF2": -0.14, "optB88-vdW": -0.28, "spread": "0.59 eV (81%)"}, "reaction_energy_eV": {"r²SCAN+rVV10": -1.29, "rev-vdW-DF2": -0.49, "optB88-vdW": -0.62, "spread": "0.80 eV (62%)"}, "vibrations": "calculated", "log10_prefactor_per_second_at_400_C": 12.9, "notes_on_the_results": {"doubts": ["By r²SCAN+rVV10 at 400 °C its product mostly falls back, so its rate rests on the assumed further step, and would be higher if that is quicker, as when its parts move apart on the metal or one of them desorbs.", "One of its bonds parts where no saddle was located, so its saddle is that of another stage.", "Its reaction energy is that of a lower form of the product, to which no way was calculated."]}}, "log10_rate_of_the_fastest_reaction_per_site_per_second": {"r²SCAN+rVV10": [-1.0, -3.6, -5.3], "rev-vdW-DF2": [-8.7, -9.6, -10.1], "optB88-vdW": [-7.5, -8.6, -9.3], "spread": [7.7, 6.0, 4.8]}}, "SiO₂": {"cell": "1.45 nm², 101 atoms before the gas, 1×1 k-points and 570 eV", "whole_molecule": {"held_by": "1 hydrogen bond between its F and the face's H", "shortest_distances_Å": {"its F to the face's H": 2.2}, "bader_charge_of_the_bound_molecule_e": -0.03, "binding_energy_eV": {"r²SCAN+rVV10": -0.57, "rev-vdW-DF2": -0.43, "optB88-vdW": -0.65, "HSE06-D3(BJ)": -0.63, "ωB97M-V": -0.55, "spread": "0.22 eV (39%)"}, "vibrations": "calculated", "desorption": {"log10_prefactor_per_second_at_400_C": 15.4, "log10_rate_constant_per_second": {"r²SCAN+rVV10": [11.3, 12.2, 12.8], "rev-vdW-DF2": [12.6, "at once", "at once"], "optB88-vdW": [10.4, 11.6, 12.2], "HSE06-D3(BJ)": [10.6, 11.7, 12.4], "ωB97M-V": [11.5, 12.4, 12.9], "spread": [2.2, null, null]}}}, "fastest_reaction_by_r²SCAN+rVV10_at_400_C": {"equation": "O–H* + WF₆ → O–WF₅* + HF", "sort": "exchange of its F with the face's O–H", "lengths_at_its_top_Å": {"O–H, parting": 1.03, "H–F, forming": 1.39, "W–O, forming": 2.04}, "barrier_eV": {"r²SCAN+rVV10": 0.52, "rev-vdW-DF2": 0.63, "optB88-vdW": 0.76, "HSE06-D3(BJ)": 0.72, "ωB97M-V": 0.64, "spread": "0.24 eV (46%)"}, "top_eV": {"r²SCAN+rVV10": -0.05, "rev-vdW-DF2": 0.2, "optB88-vdW": 0.11, "HSE06-D3(BJ)": 0.09, "ωB97M-V": 0.09, "spread": "0.25 eV"}, "reaction_energy_with_the_by_product_in_the_gas_eV": {"r²SCAN+rVV10": 0.13, "rev-vdW-DF2": 0.19, "optB88-vdW": 0.09, "HSE06-D3(BJ)": 0.04, "ωB97M-V": 0.08, "spread": "0.15 eV (115%)"}, "the_same_with_the_product_settled_to_a_lower_form_which_the_rates_do_not_use_eV": {"r²SCAN+rVV10": 0.02, "rev-vdW-DF2": 0.12, "optB88-vdW": 0.0, "HSE06-D3(BJ)": -0.03, "ωB97M-V": -0.05, "spread": "0.17 eV"}, "desorption_barrier_of_the_by_product_eV": {"r²SCAN+rVV10": 0.49, "rev-vdW-DF2": 0.43, "optB88-vdW": 0.45, "HSE06-D3(BJ)": 0.42, "ωB97M-V": 0.4, "spread": "0.09 eV (18%)"}, "vibrations": "calculated", "log10_prefactor_per_second_at_400_C": 10.5}, "log10_rate_of_the_fastest_reaction_per_site_per_second": {"r²SCAN+rVV10": [-0.7, -0.8, -0.8], "rev-vdW-DF2": [-3.1, -2.6, -2.3], "optB88-vdW": [-2.2, -1.9, -1.8], "HSE06-D3(BJ)": [-2.0, -1.8, -1.7], "ωB97M-V": [-2.1, -1.9, -1.7], "spread": [2.4, 1.8, 1.5]}, "other_reactions": [{"equation": "WF₆ → WF₅* + F*, opening one of the face's Si–O bonds", "r²SCAN+rVV10": {"top_eV": 0.28, "reaction_energy_eV": -1.06}, "notes_on_the_results": {"doubts": ["At 400 °C its product mostly falls back."]}}]}}, "co_reactant_on_the_clean_surface": {"Co(0001)": {"cell": "0.84 nm², 64 atoms before the gas, 3×3 k-points and 510 eV", "whole_molecule": {"held_by": "2 bonds between its H and the face's Co", "shortest_distances_Å": {"its H to the face's Co": 1.62}, "its_most_stretched_bond": "H–H, by 18%", "bader_charge_of_the_bound_molecule_e": -0.08, "binding_energy_eV": {"r²SCAN+rVV10": -0.34, "rev-vdW-DF2": -0.27, "optB88-vdW": -0.21, "spread": "0.13 eV (38%)"}, "vibrations": "calculated", "desorption": {"log10_prefactor_per_second_at_400_C": 14.0, "log10_rate_constant_per_second": {"r²SCAN+rVV10": [11.4, 12.0, 12.4], "rev-vdW-DF2": [12.1, 12.5, 12.8], "optB88-vdW": [12.7, 13.0, 13.2], "spread": [1.3, 1.0, 0.8]}}}, "fastest_reaction_by_r²SCAN+rVV10_at_400_C": {"equation": "H₂ → H* + H*", "doubts": ["Some of these results are doubtful; see the notes after them."], "sort": "scission of its H–H bond", "lengths_at_its_top_Å": {"H–H, parting": 1.14}, "bader_charge_of_the_gas's_atoms_at_its_end_e": -0.71, "barrier_eV": {"r²SCAN+rVV10": 0.06, "rev-vdW-DF2": 0.06, "optB88-vdW": 0.09, "spread": "0.03 eV"}, "top_eV": {"r²SCAN+rVV10": -0.27, "rev-vdW-DF2": -0.21, "optB88-vdW": -0.11, "spread": "0.16 eV (59%)"}, "reaction_energy_eV": {"r²SCAN+rVV10": -1.28, "rev-vdW-DF2": -0.98, "optB88-vdW": -0.89, "spread": "0.39 eV (30%)"}, "vibrations": "calculated", "notes_on_the_results": {"doubts": ["By r²SCAN+rVV10 at 400 °C its H could return within a second, so its rate holds only if that H is carried off."]}}, "log10_rate_of_the_fastest_reaction_per_site_per_second": {"r²SCAN+rVV10": [6.2, 6.1, 6.0], "rev-vdW-DF2": [6.2, 6.1, 6.0], "optB88-vdW": [6.0, 5.8, 5.7], "spread": [0.2, 0.3, 0.3]}}}, "co_reactant_on_what_the_precursor_leaves_at_250_C": {"SiO₂": {"the_fragment": "It's the product of O–H* + WF₆ → O–WF₅* + HF. The fragment is taken as given. By r²SCAN+rVV10 at 250 °C and 10 Pa it forms at 10^-0.7 s⁻¹ for each site. An atom that is called the face's may be the fragment's.", "cell": "1.45 nm², 106 atoms before the gas, 1×1 k-points and 570 eV", "whole_molecule": {"held_by": "no bond or hydrogen bond, going by distances", "shortest_distances_Å": {"its H to the face's O": 2.67}, "bader_charge_of_the_bound_molecule_e": 0.0, "binding_energy_eV": {"r²SCAN+rVV10": -0.09, "rev-vdW-DF2": -0.1, "optB88-vdW": -0.14, "HSE06-D3(BJ)": -0.12, "ωB97M-V": -0.11, "spread": "0.05 eV"}, "vibrations": "calculated", "desorption": {"log10_prefactor_per_second_at_400_C": 12.4, "log10_rate_constant_per_second": {"r²SCAN+rVV10": [12.6, 12.6, 12.5], "rev-vdW-DF2": [12.5, 12.5, 12.5], "optB88-vdW": [12.1, 12.2, 12.2], "HSE06-D3(BJ)": [12.3, 12.4, 12.4], "ωB97M-V": [12.4, 12.4, 12.4], "spread": [0.5, 0.4, 0.3]}}}, "fastest_reaction_by_r²SCAN+rVV10_at_400_C": {"equation": "WF₅* + H₂ → WHF₄* + HF", "sort": "transfer of its hydrogen to the fragment's F", "lengths_at_its_top_Å": {"H–H, parting": 1.02, "H–F, forming": 1.14, "W–H, forming": 1.86}, "barrier_eV": {"r²SCAN+rVV10": 1.64, "rev-vdW-DF2": 1.7, "optB88-vdW": 1.8, "HSE06-D3(BJ)": 1.7, "ωB97M-V": 1.76, "spread": "0.16 eV (10%)"}, "top_eV": {"r²SCAN+rVV10": 1.55, "rev-vdW-DF2": 1.6, "optB88-vdW": 1.65, "HSE06-D3(BJ)": 1.58, "ωB97M-V": 1.66, "spread": "0.11 eV (7%)"}, "reaction_energy_with_the_by_product_in_the_gas_eV": {"r²SCAN+rVV10": 1.51, "rev-vdW-DF2": 1.49, "optB88-vdW": 1.54, "HSE06-D3(BJ)": 1.25, "ωB97M-V": 1.25, "spread": "0.29 eV (19%)"}, "the_same_with_the_product_settled_to_a_lower_form_which_the_rates_do_not_use_eV": {"r²SCAN+rVV10": 1.37, "rev-vdW-DF2": 1.41, "optB88-vdW": 1.46, "HSE06-D3(BJ)": 1.16, "ωB97M-V": 1.11, "spread": "0.35 eV (26%)"}, "desorption_barrier_of_the_by_product_eV": {"r²SCAN+rVV10": 0.33, "rev-vdW-DF2": 0.25, "optB88-vdW": 0.26, "HSE06-D3(BJ)": 0.2, "ωB97M-V": 0.22, "spread": "0.13 eV (39%)"}, "vibrations": "calculated", "log10_prefactor_per_second_at_400_C": 9.7}, "log10_rate_of_the_fastest_reaction_per_site_per_second": {"r²SCAN+rVV10": [-12.3, -8.8, -6.6], "rev-vdW-DF2": [-12.8, -9.2, -6.9], "optB88-vdW": [-13.3, -9.6, -7.2], "HSE06-D3(BJ)": [-12.6, -9.0, -6.8], "ωB97M-V": [-13.3, -9.6, -7.3], "spread": [1.0, 0.8, 0.7]}}}, "comparison": {"about": "These are calculated steps on ideal slabs, and no forecast of whether or where a film grows, even where the methods agree. A rule that we built on such steps called 22 of 50 published cases of selective deposition rightly (44%), where always saying “no selectivity” gets 25. What follows comes from the same states as the rates above. The precursor's uptake is how often an empty site gains it for at least a second. Where the bound molecule stays that long, every collision is assumed to count, less any that a calculated saddle before that state turns back. Otherwise it's the collisions times the chance of its likeliest reaction that leaves its central atom there. It has a range where a product can fall back or carry that atom off, or where the whole molecule, if it ignored its neighbours, would fill most sites but leaves within a second, as the further step that uses that state up takes a second or no time. Where r²SCAN+rVV10 has a by-product leave within that second, its calculated exit is the further step, and gives no range.", "log10_of_the_precursor's_uptake_on_Co(0001)_over_that_on_SiO₂": {"r²SCAN+rVV10": ["-0.3 to 4.8", "-2.8 to 4.8", "-4.4 to 4.6"], "rev-vdW-DF2": ["-5.6 to 3.8", "-7.0 to 3.2", "-7.8 to 2.8"], "optB88-vdW": ["-5.3 to 4.2", "-6.7 to 3.5", "-7.6 to 3.1"], "spread": [5.3, 4.2, 3.4]}, "at_400_C": "By r²SCAN+rVV10, on Co(0001) the precursor is taken up by reacting (WF₆ → WF₅* + F*), at about 10^-4 s⁻¹, or at about 10^4 s⁻¹ if that product, which can fall back, is used up at once. On Co(0001) part of that reaction's way has no calculated top, so the rate may be too high. On SiO₂ the precursor is taken up by reacting (O–H* + WF₆ → O–WF₅* + HF), at about 10^-1 s⁻¹. Its calculated uptake is left undecided between the two by all 3 methods."}, "run_times": {"about": "Measured hours of all the calculations that this pair draws on, most of which other records share. A card is a GPU.", "programs": ["dft", "dft", "PET-MAD-S 1.6.0", "PET-OMat-S 1.0.0", "simple-dftd3 1.7"], "r²SCAN+rVV10": {"core_hours": 349.98}, "rev-vdW-DF2": {"core_hours": 16.44}, "optB88-vdW": {"core_hours": 13.0}, "HSE06-D3(BJ)": {"core_hours": 14.02, "card_hours": 0.02}, "ωB97M-V": {"core_hours": 41.17, "card_hours": 0.03}, "searches, and other runs": {"core_hours": 127.19, "card_hours": 0.08}}}